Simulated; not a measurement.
{"material": "amorphous Zr₆₈P₁₈Cu₁₄", "family": "amorphous metals", "design": {"base": "Zr", "second": "Cu", "second_percent": 14, "third": "P", "third_percent": 18, "fourth": null, "fourth_percent": 0}, "nominal_atomic_percent": {"Cu": 14.0, "P": 18.0, "Zr": 68.0}, "method": "One cell of this glass, which learned potentials quenched from the melt and DFT then relaxed. One cell's values scatter about the glass's. So fast a quench leaves more disorder than a real glass has, and the composition may really crystallise or unmix. VASP then calculated the cells in r²SCAN at one k-point, without spin. A cell counts as relaxed if no force is over 0.15 eV/Å. For the moduli, our DFT code relaxed the atoms of this cell further, to a tolerance of 0.01 eV/Å, in r²SCAN at one k-point, at VASP's volume and with spin treated as in VASP. No atom moved by more than 0.02 Å. Our DFT code then relaxed the atoms again under each of six strains, at ±1%. A cell gives no moduli if an atom then moves by over 0.15 Å. One k-point is coarse for a metal, so a finer mesh could move the moduli either way. The moduli are Voigt's averages, an upper bound. Neighbours are counted within the mean of their solid-angle shells (but within 0.4 Å of the sum of their covalent radii for a pair of B or P with B, Si, P or Ge), and their means are over the atoms. The mean bond length averages each kind of bond's median. The formation energy is from the elements' crystals and molecules, whose runs had their own cutoff and k-meshes, with no correction.", "check_against_measurements": {"summary": "Against measurements on amorphous metals, this method's mean error, and its root-mean-square error in a change, were: density 3% high and 9% (31 cases); Young's modulus 9% low and 17% (58 cases, and 2 with no value). Over amorphous materials of all sorts, they were 1% high and 2% for 50 bond lengths, and 1% high and 13% for 53 coordination numbers. No formation energy or thermal conductivity was compared. Magnetisations were compared almost only for alloys rich in Fe, Co and Ni. The spins start parallel, so a dilute alloy can keep a moment here and really be no ferromagnet, as Co₄₅Y₅₅ did, with 0.12 T. Moduli for which DFT relaxed the atoms under strain, as here, weren't compared with measurements. In those that were, a learned potential proposed how the atoms shift, which relaxes them less fully, and so gives stiffer values. So this record's method is probably further below measured moduli, on average, than that comparison shows.", "properties": {"density": {"bar": "missed, with an error in a change of 9%, against a bar of 5.5% and 80% for predicting no change", "least_change_taken_as_resolved": "10%"}, "Young's modulus": {"bar": "unchecked", "least_change_taken_as_resolved": "22%"}}}, "atoms_in_the_cell": {"Cu": 14, "P": 18, "Zr": 68}, "density_g_per_cm3": 6.471, "youngs_modulus_gpa": 88.669, "mean_coordination": 11.64, "mean_bond_length_angstrom": 3.013, "formation_energy_ev_per_atom": -0.52, "bulk_modulus_gpa": 112.573, "shear_modulus_gpa": 32.391, "failures": [], "structure_from_the_learned_potential": {"cubic_cell_side_angstrom": 12.529, "positions_angstrom": {"Cu": [[11.209, 0.384, 5.435], [6.234, 1.332, 10.033], [8.997, 11.507, 12.198], [8.231, 3.543, 1.508], [1.783, 9.766, 8.986], [10.627, 8.413, 2.495], [7.647, 0.527, 8.129], [8.301, 7.265, 2.69], [5.384, 1.347, 7.491], [10.028, 0.991, 8.246], [9.661, 6.458, 4.526], [5.98, 3.091, 2.228], [9.436, 5.795, 11.184], [9.821, 7.365, 0.464]], "P": [[8.306, 0.564, 4.012], [5.258, 5.167, 11.748], [5.989, 8.247, 2.188], [3.444, 1.036, 4.511], [0.286, 4.069, 11.625], [9.614, 6.759, 9.058], [2.084, 5.537, 2.433], [3.265, 5.33, 7.544], [3.717, 10.816, 8.006], [5.201, 4.455, 4.384], [5.922, 8.364, 9.573], [12.273, 12.236, 3.129], [6.611, 9.647, 5.809], [3.578, 12.413, 12.15], [12.198, 4.885, 7.717], [1.646, 8.824, 3.887], [10.31, 9.773, 7.077], [1.276, 0.924, 9.168]], "Zr": [[8.333, 8.585, 10.808], [10.323, 3.525, 12.425], [9.849, 11.283, 2.915], [5.776, 5.177, 6.859], [12.48, 6.531, 0.69], [10.234, 5.299, 2.317], [8.654, 5.469, 6.809], [10.049, 3.924, 9.069], [2.642, 5.114, 12.264], [3.828, 0.493, 9.551], [1.353, 7.058, 7.968], [1.609, 3.765, 9.143], [11.743, 1.631, 10.449], [2.712, 7.928, 1.634], [9.169, 8.941, 4.749], [11.033, 9.683, 12.063], [12.039, 11.663, 8.01], [10.391, 1.988, 3.002], [2.033, 9.56, 6.334], [6.237, 11.817, 11.834], [3.763, 6.657, 9.809], [3.26, 3.202, 2.946], [12.28, 2.2, 7.25], [6.306, 10.896, 8.662], [8.131, 9.467, 1.075], [4.787, 0.301, 2.279], [4.202, 10.319, 1.187], [0.847, 1.791, 4.419], [3.96, 10.012, 10.587], [1.456, 8.345, 11.35], [1.054, 11.487, 11.223], [1.911, 1.997, 11.672], [2.129, 0.165, 6.79], [1.199, 4.624, 5.576], [4.877, 5.727, 2.029], [11.96, 10.167, 4.986], [3.575, 2.985, 6.3], [1.803, 0.543, 1.585], [4.855, 11.706, 5.808], [4.716, 2.423, 12.495], [6.486, 7.076, 4.67], [6.151, 1.83, 4.703], [3.256, 6.399, 4.891], [11.141, 7.162, 6.784], [6.828, 10.874, 3.412], [4.329, 9.082, 4.155], [0.327, 3.599, 1.851], [4.621, 3.708, 9.516], [11.008, 4.167, 5.199], [8.606, 11.576, 6.17], [0.018, 6.886, 3.789], [5.367, 7.857, 12.16], [7.801, 0.947, 1.416], [4.646, 8.304, 7.247], [11.55, 8.893, 9.256], [8.048, 8.445, 7.701], [7.528, 6.011, 0.528], [2.27, 11.324, 3.82], [7.338, 3.447, 11.4], [11.288, 0.205, 0.599], [7.255, 3.099, 8.274], [8.859, 1.219, 10.682], [12.042, 6.096, 10.172], [7.878, 4.322, 4.005], [9.113, 2.214, 6.079], [0.268, 9.914, 1.768], [9.418, 11.07, 9.475], [7.031, 5.93, 9.702]]}}, "structure_relaxed_by_dft": {"cubic_cell_side_angstrom": 12.521, "positions_angstrom": {"Cu": [[11.157, 0.34, 5.39], [6.143, 1.425, 9.849], [9.133, 11.663, 12.195], [8.392, 3.554, 1.387], [1.913, 9.45, 9.068], [10.667, 8.421, 2.338], [7.567, 0.588, 7.895], [8.386, 7.358, 2.565], [5.239, 1.194, 7.507], [9.959, 0.811, 8.033], [9.66, 6.373, 4.385], [6.083, 3.047, 2.068], [9.337, 5.572, 11.251], [9.856, 7.427, 0.27]], "P": [[8.372, 0.532, 3.999], [5.243, 5.2, 11.632], [5.889, 8.284, 2.138], [3.466, 1.046, 4.426], [0.339, 4.307, 11.883], [9.541, 6.712, 9.087], [2.131, 5.618, 2.437], [3.086, 5.118, 7.633], [3.703, 11.003, 8.074], [5.23, 4.542, 4.486], [5.906, 8.395, 9.574], [12.374, 12.115, 3.244], [6.673, 9.6, 5.728], [3.557, 0.027, 12.233], [12.102, 4.791, 7.85], [1.708, 8.741, 4.0], [10.31, 9.69, 7.063], [1.146, 0.924, 9.231]], "Zr": [[8.301, 8.623, 10.801], [10.543, 3.2, 12.18], [9.925, 11.244, 2.915], [5.612, 5.529, 6.962], [0.066, 6.712, 0.775], [10.206, 5.307, 2.063], [8.582, 5.536, 6.78], [9.874, 3.861, 9.073], [2.682, 5.243, 12.268], [3.693, 0.625, 9.673], [1.261, 6.956, 7.889], [1.508, 3.7, 9.34], [11.367, 0.647, 10.382], [2.869, 8.001, 1.733], [9.244, 8.864, 4.712], [11.074, 9.82, 12.072], [12.11, 11.546, 7.875], [10.428, 2.017, 2.994], [2.043, 9.646, 6.442], [6.257, 11.97, 11.845], [3.711, 6.738, 9.675], [3.317, 3.285, 2.993], [12.151, 2.172, 7.368], [6.3, 10.991, 8.758], [8.105, 9.563, 1.045], [4.93, 0.391, 2.198], [4.312, 10.419, 1.206], [0.839, 1.741, 4.475], [4.015, 10.147, 10.656], [1.543, 8.32, 11.441], [1.185, 11.4, 11.276], [1.45, 1.942, 11.793], [2.218, 0.33, 6.851], [1.161, 4.514, 5.728], [4.904, 5.658, 1.998], [12.009, 10.07, 5.059], [3.698, 3.006, 6.266], [1.94, 0.636, 1.784], [4.881, 11.667, 5.736], [4.425, 2.623, 0.005], [6.579, 7.126, 4.569], [6.223, 1.804, 4.7], [3.184, 6.345, 4.971], [11.088, 7.076, 6.806], [6.881, 10.856, 3.394], [4.384, 9.027, 4.271], [0.326, 3.723, 2.082], [4.588, 3.739, 9.446], [10.993, 4.143, 5.12], [8.621, 11.503, 6.125], [12.517, 6.853, 3.826], [5.299, 7.857, 12.12], [7.967, 0.94, 1.401], [4.661, 8.632, 7.285], [11.502, 8.845, 9.283], [8.006, 8.46, 7.726], [7.454, 6.046, 0.505], [2.454, 11.225, 3.792], [7.255, 3.339, 11.411], [11.542, 0.246, 0.724], [7.09, 3.177, 7.935], [8.686, 1.158, 10.506], [11.909, 6.103, 10.275], [7.886, 4.3, 3.994], [9.145, 2.228, 6.003], [0.413, 9.887, 1.793], [9.321, 10.981, 9.339], [7.012, 5.932, 9.67]]}}, "run_times": ["tight r²SCAN relaxation in our DFT code, 6 runs (100 atoms): 27 to 78 s each on 16 vCPUs (AMD EPYC).", "r²SCAN relaxations in our DFT code at a strain of each sign, 20 runs (100 atoms): 65 to 251 s each on 16 vCPUs (AMD EPYC, Intel Xeon)."]}